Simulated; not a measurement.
{"formula": "NiSbF5", "space_group": "P-1", "property": "altermagnetism and spin splitting", "method": {"name": "r²SCAN+U (U = 2.4 eV on Ni)", "program": "dft", "known_error": "Its classing of a given order agreed with a second analysis for all 137 antiferromagnets in our tests, so it is as sure as the calculated order and structure."}, "notes": ["The values leave out spin–orbit coupling.", "The remaining notes are on the crystal's structure and ground state.", "In our tests on five chlorides and bromides, the gap in r²SCAN with a U was up to 1.5 eV too narrow. We have tested no fluoride, whose gap may be several eV too narrow.", "r²SCAN+U can choose the wrong magnetic order, or give one to a crystal that really has none."], "values": {"is_altermagnet": false, "largest_spin_moment_within_a_sphere_μB": 1.74}, "structure": {"cell": {"a": 5.121, "b": 5.781, "c": 7.293, "alpha": 76.47, "beta": 74.85, "gamma": 72.16}, "sites": [["Ni", "1a", 0, 0, 0], ["Ni", "1f", 0.5, 0, 0.5], ["Sb", "2i", 0.1061, 0.5872, 0.7159], ["F", "2i", 0.15, 0.6465, 0.1202], ["F", "2i", 0.1772, 0.165, 0.1373], ["F", "2i", 0.1977, 0.3227, 0.439], ["F", "2i", 0.2995, 0.9373, 0.7698], ["F", "2i", 0.2646, 0.8059, 0.462]], "relaxed_in": "r²SCAN+U (U = 2.4 eV on Ni)", "starting_structure": "a calculated one from the Alexandria database"}, "ground_state": {"method": "r²SCAN+U", "program": "dft", "energy_above_hull_meV_per_atom": 85, "magnetic_order": "antiferromagnetic"}, "notes_on_the_results": {"notes": ["In the calculated order, spins are opposed in all of the Ni1–Ni2 pairs at 3.87 Å and in none at 4.97 Å. An element's sites are numbered as they come in the structure. The real crystal's pattern can be another.", "It isn't an altermagnet, since a translation takes one spin's atoms to the other's, which makes the two spins' bands the same at every k-point. None of the orders that were searched is one."]}}